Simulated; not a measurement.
{"formula": "SrAg2SiS4", "space_group": "I222", "property": "self-trapping of a carrier as a small polaron", "of": {"carrier": "hole"}, "method": {"name": "r²SCAN supercell at one k-point, searched from several distortions in PBEsol, with the carrier's self-interaction avoided by taking its energy from an orbital of the distorted, neutral cell and its forces from a run with a twentieth of it", "program": "VASP 6.6.1, with our DFT code for the permittivities", "known_error": "In 34 cases in oxides and halides, of which only three were free holes, it agreed with measurement on whether a carrier traps itself."}, "notes": ["A starting distortion around a single atom was calculated for S and Ag, and for no other element.", "The remaining notes are on the crystal's structure and ground state.", "r²SCAN puts Cu's and Ag's filled d levels too high, so such a compound's gap is typically 0.6 to 1.1 eV too narrow, and can close."], "values": {"trapping_energy_eV": 0.0}, "structure": {"cell": {"a": 6.747, "b": 6.841, "c": 7.626}, "sites": [["Ag", "4i", 0, 0, 0.2966], ["Sr", "2b", 0.5, 0, 0], ["Si", "2d", 0, 0.5, 0], ["S", "8k", 0.1827, 0.3164, 0.8422]], "relaxed_in": "r²SCAN", "starting_structure": "a calculated one, made by putting other elements into a structure from the Materials Project or the Crystallography Open Database and relaxing it with the learned potential PET-OMat"}, "ground_state": {"method": "r²SCAN", "program": "our DFT code", "energy_above_hull_meV_per_atom": 0, "magnetic_order": "none"}, "notes_on_the_results": {"notes": ["The supercell has 48 atoms, and its images lie 10.2 Å apart. In that cell, at one mean-value k-point, away from Γ, VASP relaxed five starting distortions with PBEsol, in which none bound the hole, and then the likeliest of them with r²SCAN. In r²SCAN, at that k-point, the undistorted cell's highest filled orbital is 52% on S and 48% on Ag, counting only what lies within spheres about the atoms.", "No self-trapped hole was found. From the likeliest starting structure it spread too far to count as localised in both functionals, even when the forces that it exerts on the atoms were artificially increased. So the trapping energy is given as 0. A large polaron, wider than the cell, isn't ruled out."]}, "run_times": {"this_property": ["Our DFT code, r²SCAN single point (8 atoms, 4×4×4 k-mesh): 5 s on 4 vCPUs (AMD EPYC).", "Our DFT code, r²SCAN DFPT Γ-point phonons, permittivity and Born charges with their ground state (8 atoms, 96 k-points, further k-points of its own for the field's response): 96 s on 4 vCPUs (Intel Xeon Platinum 8488C)."]}}